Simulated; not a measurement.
{"formula": "TlAlBr4", "space_group": "P2/c", "property": "phonon spectrum", "method": {"name": "harmonic phonons by finite displacements in r²SCAN+rVV10", "program": "Our DFT code for the forces and phonopy 4.13 for the interpolation, with our own scripts for the force constants and sums", "known_error": "In our tests of r²SCAN, 11 of 136 crystals with a measured structure had an imaginary mode, and in 7 crystals whose lowest mode was at 20i to 73i cm⁻¹, VASP's lay within 9 cm⁻¹ of it."}, "notes": ["The LO–TO splitting is from Born charges and ε∞ found by perturbation theory in our DFT code with r²SCAN.", "The optical frequencies at Γ are without the shift of the longitudinal modes.", "The zone's boundary is listed only where a wave doubles the cell.", "A negative frequency is an imaginary one.", "Wavevectors q are in the reciprocal axes of the conventional cell.", "The vibrations are calculated without spin–orbit coupling, which can shift them with such heavy atoms.", "The remaining notes are on the crystal's structure and ground state.", "Without spin–orbit coupling, the gap in r²SCAN+rVV10 of a halide of Tl or Pb is typically about 10% too narrow.", "With spin–orbit coupling a gap in r²SCAN+rVV10 is usually too narrow, so it needn't be nearer the real one than the gap without."], "caution": "Some of these results are doubtful; see the notes after them.", "values": {"has_imaginary_modes": null, "highest_frequency_cm-1": 425, "optical_frequencies_at_gamma_cm-1": [7, 11, 14, 20, 23, 26, 30, 32, 33, 37, 38, 38, 38, 39, 41, 44, 48, 49, 50, 52, 54, 56, 57, 57, 57, 58, 61, 62, 63, 63, 64, 69, 70, 76, 77, 84, 86, 88, 88, 89, 99, 107, 109, 110, 112, 112, 114, 115, 117, 118, 119, 121, 123, 208, 208, 210, 210, 382, 384, 384, 385, 387, 389, 392, 403, 405, 409, 410, 416], "highest_longitudinal_frequency_at_gamma_cm-1": 425, "frequencies_at_zone_boundary_cm-1": {"q = (1/2, 0, 0)": [4, 13, 16, 17, 24, 24, 25, 26, 28, 28, 29, 30, 34, 35, 35, 35, 37, 42, 42, 44, 49, 51, 52, 54, 57, 57, 58, 59, 61, 61, 62, 65, 65, 66, 68, 68, 76, 77, 86, 86, 88, 89, 93, 95, 106, 106, 110, 112, 114, 114, 116, 117, 120, 120, 122, 124, 208, 208, 210, 210, 383, 385, 388, 388, 389, 390, 391, 395, 407, 410, 415, 425], "q = (1/2, 1/2, 0)": [8, 12, 18, 19, 20, 23, 25, 25, 29, 29, 31, 33, 34, 34, 36, 39, 40, 45, 46, 46, 46, 47, 48, 50, 57, 58, 60, 62, 62, 63, 65, 66, 66, 68, 69, 70, 81, 83, 83, 84, 90, 90, 91, 93, 108, 109, 110, 111, 113, 114, 115, 116, 117, 118, 118, 120, 208, 208, 208, 209, 382, 383, 385, 385, 390, 392, 399, 400, 405, 407, 417, 418], "q = (0, 1/2, 0)": [8, 9, 18, 22, 22, 22, 24, 27, 27, 31, 31, 33, 37, 38, 38, 39, 40, 43, 45, 46, 46, 48, 49, 53, 56, 56, 59, 63, 64, 64, 65, 66, 66, 67, 67, 70, 80, 81, 84, 86, 86, 89, 93, 94, 108, 110, 110, 112, 113, 113, 115, 118, 118, 118, 120, 120, 208, 208, 208, 208, 382, 383, 387, 390, 393, 394, 395, 401, 404, 407, 410, 417], "q = (1/2, 1/2, 1/2)": [9, 9, 19, 19, 22, 22, 23, 23, 27, 27, 31, 31, 35, 35, 39, 39, 41, 41, 43, 43, 50, 50, 53, 53, 55, 55, 61, 61, 62, 62, 64, 64, 68, 68, 71, 71, 80, 80, 85, 85, 90, 90, 92, 92, 109, 109, 110, 110, 114, 114, 116, 116, 118, 118, 120, 120, 208, 208, 208, 208, 385, 385, 386, 386, 388, 388, 399, 399, 406, 406, 418, 418], "q = (0, 0, 1/2)": [10, 10, 14, 14, 16, 16, 20, 20, 26, 26, 34, 34, 36, 36, 37, 37, 42, 42, 44, 44, 51, 51, 53, 53, 57, 57, 58, 58, 60, 60, 63, 63, 66, 66, 68, 68, 77, 77, 85, 85, 88, 88, 94, 94, 109, 109, 111, 111, 114, 114, 116, 116, 119, 119, 121, 121, 209, 209, 209, 209, 383, 383, 386, 386, 390, 390, 404, 404, 409, 409, 416, 416], "q = (1/2, 0, 1/2)": [11, 11, 15, 15, 22, 22, 24, 24, 26, 26, 29, 29, 34, 34, 40, 40, 40, 40, 46, 46, 51, 51, 53, 53, 55, 55, 57, 57, 60, 60, 61, 61, 66, 66, 67, 67, 77, 77, 86, 86, 91, 91, 93, 93, 106, 106, 111, 111, 115, 115, 116, 116, 120, 120, 122, 122, 209, 209, 209, 209, 386, 386, 387, 387, 389, 389, 394, 394, 407, 407, 421, 421], "q = (0, 1/2, 1/2)": [12, 12, 14, 14, 24, 24, 25, 25, 30, 30, 32, 32, 36, 36, 39, 39, 41, 41, 46, 46, 50, 50, 52, 52, 54, 54, 60, 60, 65, 65, 65, 65, 66, 66, 68, 68, 81, 81, 84, 84, 89, 89, 92, 92, 107, 107, 112, 112, 113, 113, 116, 116, 118, 118, 119, 119, 208, 208, 208, 208, 384, 384, 387, 387, 394, 394, 398, 398, 405, 405, 414, 414]}, "dispersion_cm-1": {"(ζ, 0, 0)": {"ζ = 0": [0, 0, 0, 7, 11, 17, 20, 23, 25, 30, 32, 33, 37, 38, 38, 39, 40, 43, 44, 48, 49, 52, 52, 54, 56, 57, 57, 57, 61, 62, 63, 63, 64, 65, 69, 70, 77, 77, 84, 86, 88, 88, 89, 99, 108, 109, 110, 112, 112, 114, 115, 117, 118, 121, 123, 123, 208, 208, 210, 210, 382, 384, 385, 385, 388, 389, 392, 403, 409, 410, 416, 425], "ζ = 1/6*": [-3, 7, 12, 12, 13, 18, 22, 22, 24, 30, 32, 33, 35, 38, 38, 39, 40, 43, 45, 46, 48, 51, 53, 54, 56, 57, 58, 58, 59, 62, 62, 64, 65, 65, 69, 70, 77, 77, 85, 86, 88, 89, 89, 98, 107, 108, 110, 112, 112, 114, 115, 117, 118, 121, 122, 124, 208, 208, 210, 210, 383, 384, 385, 386, 388, 389, 391, 405, 408, 408, 415, 425], "ζ = 1/4*": [-3, 11, 14, 15, 17, 20, 20, 23, 24, 30, 31, 32, 35, 37, 37, 38, 41, 42, 43, 46, 48, 50, 53, 53, 56, 57, 58, 58, 59, 62, 62, 64, 65, 65, 69, 70, 76, 77, 85, 86, 88, 89, 90, 98, 107, 107, 110, 112, 113, 114, 115, 117, 119, 121, 122, 124, 208, 208, 210, 210, 384, 384, 385, 386, 388, 390, 391, 404, 407, 408, 415, 425], "ζ = 1/2": [4, 13, 16, 17, 24, 24, 25, 26, 28, 28, 29, 30, 34, 35, 35, 35, 37, 42, 42, 44, 49, 51, 52, 54, 57, 57, 58, 59, 61, 61, 62, 65, 65, 66, 68, 68, 76, 77, 86, 86, 88, 89, 93, 95, 106, 106, 110, 112, 114, 114, 116, 117, 120, 120, 122, 124, 208, 208, 210, 210, 383, 385, 388, 388, 389, 390, 391, 395, 407, 410, 415, 425]}, "(0, ζ, 0)": {"ζ = 0": [0, 0, 0, 7, 11, 14, 20, 23, 25, 32, 32, 33, 37, 38, 38, 39, 40, 41, 45, 48, 49, 50, 52, 54, 56, 57, 57, 58, 59, 62, 63, 63, 63, 67, 69, 70, 76, 79, 84, 86, 88, 88, 89, 99, 107, 110, 110, 112, 112, 115, 115, 117, 118, 119, 123, 123, 208, 208, 210, 210, 382, 383, 385, 387, 389, 392, 394, 405, 409, 410, 414, 418], "ζ = 1/6*": [-7, 8, 10, 14, 15, 17, 22, 25, 26, 28, 32, 37, 37, 38, 38, 38, 41, 43, 44, 47, 49, 50, 51, 52, 55, 57, 59, 59, 60, 62, 63, 64, 65, 68, 68, 70, 77, 80, 84, 86, 87, 89, 89, 98, 108, 109, 111, 112, 112, 115, 115, 117, 118, 119, 122, 123, 208, 208, 210, 210, 382, 384, 385, 388, 390, 393, 394, 405, 407, 410, 413, 417], "ζ = 1/4*": [-6, 10, 13, 17, 19, 20, 23, 25, 26, 27, 33, 36, 37, 38, 39, 39, 41, 43, 44, 45, 48, 50, 50, 52, 55, 56, 60, 60, 62, 62, 63, 64, 66, 68, 68, 69, 78, 80, 85, 86, 86, 89, 90, 97, 108, 109, 111, 112, 112, 114, 115, 117, 118, 119, 121, 122, 208, 208, 209, 209, 382, 384, 385, 390, 390, 393, 394, 405, 406, 409, 411, 417], "ζ = 1/2": [8, 9, 18, 22, 22, 22, 24, 27, 27, 31, 31, 33, 37, 38, 38, 39, 40, 43, 45, 46, 46, 48, 49, 53, 56, 56, 59, 63, 64, 64, 65, 66, 66, 67, 67, 70, 80, 81, 84, 86, 86, 89, 93, 94, 108, 110, 110, 112, 113, 113, 115, 118, 118, 118, 120, 120, 208, 208, 208, 208, 382, 383, 387, 390, 393, 394, 395, 401, 404, 407, 410, 417]}, "(0, 0, ζ)": {"ζ = 0": [0, 0, 0, 7, 12, 16, 20, 23, 25, 30, 32, 33, 37, 38, 38, 39, 39, 44, 46, 48, 49, 51, 52, 54, 56, 57, 57, 58, 61, 62, 63, 63, 64, 65, 69, 70, 76, 77, 84, 86, 88, 88, 89, 99, 108, 109, 110, 112, 113, 114, 115, 117, 118, 119, 121, 123, 208, 208, 210, 210, 382, 385, 385, 385, 389, 392, 403, 404, 409, 410, 416, 417], "ζ = 1/4*": [4, 9, 11, 12, 14, 16, 20, 21, 24, 29, 33, 34, 37, 38, 38, 38, 39, 44, 45, 46, 49, 52, 53, 54, 56, 57, 58, 58, 60, 61, 63, 63, 64, 66, 69, 69, 76, 77, 84, 86, 88, 88, 91, 98, 108, 109, 110, 111, 113, 114, 116, 117, 119, 119, 121, 122, 208, 209, 209, 210, 382, 384, 385, 386, 389, 391, 403, 404, 409, 410, 416, 417], "ζ = 1/2": [10, 10, 14, 14, 16, 16, 20, 20, 26, 26, 34, 34, 36, 36, 37, 37, 42, 42, 44, 44, 51, 51, 53, 53, 57, 57, 58, 58, 60, 60, 63, 63, 66, 66, 68, 68, 77, 77, 85, 85, 88, 88, 94, 94, 109, 109, 111, 111, 114, 114, 116, 116, 119, 119, 121, 121, 209, 209, 209, 209, 383, 383, 386, 386, 390, 390, 404, 404, 409, 409, 416, 416]}}, "density_of_states": {"bin_width_cm-1": 25, "percent_of_modes": [10, 19, 20, 11, 17, 0, 0, 0, 6, 0, 0, 0, 0, 0, 0, 10, 6, 0], "percent_imaginary": 0.1}, "mean_frequency_cm-1": null, "zero_point_energy_meV_per_atom": null, "vibrational_entropy_J_per_K_mol_atoms": null, "isochoric_heat_capacity_J_per_K_mol_atoms": null}, "structure": {"cell": {"a": 8.583, "b": 7.377, "c": 13.104, "beta": 106.31}, "sites": [["Tl", "2e", 0, 0.1061, 0.25], ["Tl", "2f", 0.5, 0.6372, 0.25], ["Al", "4g", 0.2885, 0.2162, 0.0468], ["Br", "4g", 0.1545, 0.4264, 0.123], ["Br", "4g", 0.2019, 0.2554, 0.864], ["Br", "4g", 0.2168, 0.0704, 0.5892], ["Br", "4g", 0.436, 0.2654, 0.3933]], "relaxed_in": "r²SCAN+rVV10", "starting_structure": "a calculated one from the Materials Project"}, "ground_state": {"method": "r²SCAN+rVV10", "program": "our DFT code", "energy_above_hull_meV_per_atom": 0, "magnetic_order": "none"}, "notes_on_the_results": {"notes": ["The force constants are from frozen waves at 8 distinct wavevectors, on a superlattice that is at least 14 Å across. One more wave was calculated, where the interpolation was imaginary. One further wave was calculated apart, and the interpolation doesn't use it.", "It isn't settled whether any mode is imaginary. The lowest calculated mode is 5i cm⁻¹ at q = (0, 1/5, 0). That mode's stiffness is within the calculation's noise of zero. It has 65% of its kinetic energy on Tl and 34% on Br. Tl moves furthest.", "The sums over the modes don't count as values, since they need every mode to be real, which is in doubt. With every imaginary mode taken as a real one of the same size, the sums over the zone give a mean frequency of 128 cm⁻¹, a zero-point energy of 23.8 meV per atom, and at 298 K an entropy of 49.2 and a heat capacity of 23.6 J/(K·mol of atoms). The lowest gap in the spectrum runs from 99 to 106 cm⁻¹.", "The dispersion's lines are in the reciprocal axes of the conventional cell, and run from Γ up to the wave that doubles the primitive cell. A point with * is interpolated, which is least sure for the lowest branches, and can make a real mode imaginary. At ζ = 0 the longitudinal modes have their shift for that direction. A mode with * that lies below the lowest calculated one may be the interpolation's own error. Here the interpolation may well make the lowest modes too soft."]}, "run_times": {"this_property": ["Our DFT code, r²SCAN+rVV10 single point (24 atoms, 16 k-points): 25 s on 4 vCPUs (AMD EPYC).", "Our DFT code, r²SCAN+rVV10 single point, 206 runs: from 7 s (24 atoms, 16 k-points) to 92 s (120 atoms, 6 k-points) on 16 vCPUs (AMD EPYC), summing to 94 min.", "Our DFT code, r²SCAN DFPT permittivity and Born charges with their ground state (24 atoms, 12 k-points, further k-points of its own for the field's response): 25 s on 16 vCPUs (AMD EPYC).", "phonopy, phonon spectrum and thermal properties from given force constants (24 atoms): 5 s on 4 vCPUs (AMD EPYC).", "phonopy, phonon density of states from given force constants (24 atoms): 2 s on 4 vCPUs (AMD EPYC).", "phonopy, phonon dispersion from given force constants (24 atoms): 2 s on 4 vCPUs (AMD EPYC).", "Together these used 25 vCPU-hours."]}}